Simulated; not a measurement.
{"formula": "Y6N5", "space_group": "C2/m", "property": "Raman spectrum", "method": {"name": "harmonic modes at Γ, from force constants by perturbation theory in r²SCAN", "program": "The DFT code, with our own scripts for the modes and their symmetries", "known_error": "In our tests on 8 metals, half of 23 measured Raman lines were met within 2.1%, but three were 13 to 15% off."}, "notes": ["Only a few kinds of bond are examined in naming a mode's motion, so it may also stretch others.", "The lines' areas aren't calculated.", "The k-points can move a metal's low modes far: in our tests a denser mesh raised one by half in one metal, and made a large imaginary one real in another."], "caution": "Some of these results are doubtful; see the notes after them.", "values": {"lines_allowed_by_symmetry": 15, "strongest_line_cm-1": null, "strongest_line_percent_of_area": null, "strongest_line_efficiency_1e-9_per_cm_per_sr": null, "total_efficiency_1e-9_per_cm_per_sr": null, "lines": [{"frequency_cm-1": 139, "symmetry": "Bg", "kinetic_energy_and_motion": "Y 100%"}, {"frequency_cm-1": 140, "symmetry": "Ag", "kinetic_energy_and_motion": "Y 100%"}, {"frequency_cm-1": 168, "symmetry": "Bg", "kinetic_energy_and_motion": "Y 100%"}, {"frequency_cm-1": 171, "symmetry": "Ag", "kinetic_energy_and_motion": "Y 100%"}, {"frequency_cm-1": 195, "symmetry": "Bg", "kinetic_energy_and_motion": "Y 99%"}, {"frequency_cm-1": 210, "symmetry": "Ag", "kinetic_energy_and_motion": "Y 100%"}, {"frequency_cm-1": 216, "symmetry": "Bg", "kinetic_energy_and_motion": "Y 99%"}, {"frequency_cm-1": 237, "symmetry": "Ag", "kinetic_energy_and_motion": "Y 100%"}, {"frequency_cm-1": 284, "symmetry": "Ag", "kinetic_energy_and_motion": "Y 100%"}, {"frequency_cm-1": 369, "symmetry": "Bg", "kinetic_energy_and_motion": "N 99%; stretches Y–N"}, {"frequency_cm-1": 383, "symmetry": "Ag", "kinetic_energy_and_motion": "N 99%; stretches Y–N"}, {"frequency_cm-1": 388, "symmetry": "Bg", "kinetic_energy_and_motion": "N 100%; stretches Y–N"}, {"frequency_cm-1": 399, "symmetry": "Bg", "kinetic_energy_and_motion": "N 99%; stretches Y–N"}, {"frequency_cm-1": 470, "symmetry": "Bg", "kinetic_energy_and_motion": "N 100%; stretches Y–N"}, {"frequency_cm-1": 472, "symmetry": "Ag", "kinetic_energy_and_motion": "N 100%; stretches Y–N"}], "optical_modes_by_where_symmetry_allows_them": {"Raman": "7Ag + 8Bg", "infrared": "6Au + 9Bu"}}, "structure": {"cell": {"a": 6.032, "b": 10.429, "c": 6.03, "beta": 109.64}, "sites": [["Y", "4i", 0.2391, 0, 0.7615], ["Y", "8j", 0.2416, 0.1738, 0.2466], ["N", "2a", 0, 0, 0], ["N", "4g", 0, 0.3318, 0], ["N", "4h", 0, 0.1668, 0.5]], "relaxed_in": "r²SCAN", "starting_structure": "a calculated one from the Alexandria database"}, "ground_state": {"method": "r²SCAN", "program": "dft", "energy_above_hull_meV_per_atom": 10, "magnetic_order": "none"}, "notes_on_the_results": {"notes": ["In r²SCAN the crystal has no gap, so any laser would be in resonance.", "A separate calculation of its harmonic spectrum, by frozen waves, found no imaginary mode at its own wavevectors."]}, "run_times": {"this_property": ["r²SCAN DFPT Γ-point phonons with their ground state (11 atoms, 8×8×8 k-mesh): 22 min on 16 vCPUs (AMD EPYC)."]}}